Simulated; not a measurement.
{"formula": "Y4RhTe2S", "space_group": "P2/m", "property": "relaxed structure and formation energy", "method": {"name": "r²SCAN+rVV10", "program": "dft"}, "notes": ["A learned potential took the relaxation's first steps, and DFT finished it. No distortion of lower symmetry was looked for, except any that an order of spins or orbitals brings, so the crystal may be unstable against one.", "The values with spin–orbit coupling rest on a further run, with no atom moved. All the others leave it out.", "The hull is built from a list of measured and predicted phases of these elements, in the same method. Most of those were relaxed by a learned potential and then loosely by DFT, which in a few left the potential's cell as it was.", "In our tests the cohesive energies of 22 transition metals missed by 0.4 eV per atom on average, and a compound carries its elements' errors in proportion.", "The states at the Fermi level are averaged over about 0.1 eV.", "A label such as Y1 counts that element's sites, in the structure's order.", "Our list of phases has no other structure of this formula, so none was compared."], "values": {"formation_energy_eV_per_atom": -1.555, "energy_above_hull_meV_per_atom": 54, "cohesive_energy_eV_per_atom": 5.47, "band_gap_eV": 0.0, "states_at_fermi_level_per_eV_per_atom": 0.56, "unenhanced_sommerfeld_coefficient_mJ_per_K2_per_mol_of_atoms": 1.31, "density_g_per_cm3": 5.99, "volume_Å3_per_atom": 25.84, "magnetic_order": "none", "formation_energy_with_spin_orbit_eV_per_atom": -1.55, "band_gap_with_spin_orbit_eV": 0.0, "states_at_fermi_level_with_spin_orbit_per_eV_per_atom": 0.55, "dimensions_of_bonding": 3, "is_polar": false, "nearest_neighbours_Å": {"Y–Rh": 2.74, "Y–S": 2.81, "Y–Te": 3.09}, "neighbours": {"Y1": "1 Rh at 2.81 Å, 2 S at 2.81 Å and 3 Te (2 at 3.09 and 1 at 3.16 Å)", "Y2": "2 Rh at 2.74 Å, 1 S at 2.87 Å, 3 Te (1 at 3.11 and 2 at 3.17 Å) and 1 Y at 3.67 Å", "Rh": "6 Y (4 at 2.74 and 2 at 2.81 Å) [octahedron, angles 84 to 96°]", "Te1": "6 Y (4 at 3.09 and 2 at 3.11 Å)", "Te2": "6 Y (2 at 3.16 and 4 at 3.17 Å)", "S": "6 Y (4 at 2.81 and 2 at 2.87 Å)"}, "lowest_mixture_of_other_formulas": [{"formula": "Y2TeS", "space_group": "P6_3/mmc", "share_of_atoms": 0.5, "formation_energy_eV_per_atom": -1.982, "structure_is_by_analogy": true}, {"formula": "Y6RhTe5", "space_group": "C2/m", "share_of_atoms": 0.3, "formation_energy_eV_per_atom": -1.486, "structure_is_by_analogy": true}, {"formula": "YRh", "space_group": "Pm-3m", "share_of_atoms": 0.2, "formation_energy_eV_per_atom": -0.863, "structure_is_from": "the Materials Project"}], "energy_above_that_mixture_meV_per_atom": 54}, "structure": {"cell": {"a": 7.249, "b": 4.071, "c": 7.402, "beta": 108.87}, "sites": [["Y", "2m", 0.2581, 0, 0.7866], ["Y", "2n", 0.2246, 0.5, 0.2055], ["Rh", "1a", 0, 0, 0], ["Te", "1f", 0, 0.5, 0.5], ["Te", "1g", 0.5, 0, 0.5], ["S", "1e", 0.5, 0.5, 0]], "relaxed_in": "r²SCAN+rVV10", "before_relaxation": {"source": "a calculated one from the Alexandria database", "space_group": "P2/m", "cell": {"a": 7.3, "b": 4.094, "c": 7.435, "beta": 108.46}, "sites": [["Y", "2m", 0.2593, 0, 0.7883], ["Y", "2n", 0.2279, 0.5, 0.2066], ["Rh", "1a", 0, 0, 0], ["Te", "1f", 0, 0.5, 0.5], ["Te", "1g", 0.5, 0, 0.5], ["S", "1e", 0.5, 0.5, 0]]}}, "notes_on_the_results": {"notes": ["Through its 3 Te and 2 S, Y1 shares edges with 8 Y, and corners with 9 Y (Y–S/Te–Y 82 to 180°). Through its 3 Te and 1 S, Y2 shares edges with 5 Y, and corners with 10 Y (Y–S/Te–Y 80 to 180°). That count leaves out Rh.", "The formation energy is relative to hcp Y (ferromagnetic in r²SCAN+rVV10, unlike the real metal; the moments lower that metal by about 40 meV per Y atom), fcc Rh, trigonal Te and orthorhombic S₈.", "No lower state came from starting with parallel or opposed spins."], "on_the_method": {"known_error": "On compounds with a large volume per atom in our tests, it missed measured formation enthalpies by 0.06 eV per atom and volumes by 1.7% on average. Its competing phases and elements may have used any of our builds. Put on one zero, their energies agreed within 0.13 meV per atom in nine of ten, but about one magnetic run in fifty ended in another state."}}, "run_times": {"relaxation_and_ground_state": ["The learned potential PET-MAD, first guess at the structure, which DFT may not use (8 atoms): 13 s on 4 vCPUs (AMD EPYC).", "r²SCAN+rVV10 single point, 3 runs (8 atoms): from 10 s (144 k-points, light settings) to 19 s (48 k-points, spin-polarised) on 4 vCPUs (AMD EPYC), summing to 43 s.", "r²SCAN+rVV10 single point, 9 runs: from 7 s (8 atoms, 144 k-points, spin-polarised, light settings) to 24 s (16 atoms, 80 k-points, spin-polarised, light settings) on 16 vCPUs (AMD EPYC), summing to 1.8 min.", "r²SCAN+rVV10 relaxation (8 atoms, 200 k-points, 6 steps): 15 s on 16 vCPUs (AMD EPYC).", "r²SCAN+rVV10 single point with band energies (8 atoms, 240 k-points, bands at 324 k-points): 11 s on 16 vCPUs (AMD EPYC).", "r²SCAN+rVV10 single point with density of states (8 atoms, 96 k-points, 768-point k-mesh for the density of states): 11 s on 16 vCPUs (AMD EPYC).", "r²SCAN+rVV10+SOC single point with density of states (8 atoms, 96 k-points, 768-point k-mesh for the density of states): 30 s on 16 vCPUs (AMD EPYC).", "Together these used 50 vCPU-minutes."]}}